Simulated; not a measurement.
{"material": "amorphous As₃₈Sb₂₃Te₃₉", "nominal_atomic_percent": {"As": 38.0, "Sb": 23.0, "Te": 39.0}, "how_its_cells_were_made": "A learned potential (a NEP) cooled 6 melts of about 100 atoms (starting temperature 1200 K) at 0.7 K/ps, under 0.3 GPa, and another, PET-MAD, annealed them. VASP, in r²SCAN+rVV10 without spin, then relaxed each glass's atoms and volume at 0 K. The melts were cooled under a load, which was chosen to bring six trial glasses near their measured densities. So fast a quench leaves more disorder than a real glass has, and the composition may really crystallise or unmix.", "cell": "Number 3 of 6. One cell's values scatter about the glass's.", "atoms_in_the_cell": {"As": 37, "Sb": 23, "Te": 38}, "structure": {"method": "A learned potential's quench, last relaxed in r²SCAN+rVV10 by our DFT code.", "cubic_cell_side_angstrom": 14.604, "positions_angstrom": {"As": [[12.36, 12.13, 10.46], [9.91, 2.63, 1.07], [7.13, 11.64, 2.93], [11.16, 4.96, 13.01], [12.3, 5.38, 1.58], [5.37, 0.11, 11.31], [9.38, 0.02, 4.0], [5.08, 10.59, 1.95], [14.08, 14.01, 4.36], [6.33, 0.74, 9.14], [7.35, 13.99, 12.6], [9.16, 13.78, 10.95], [13.26, 14.29, 11.21], [12.96, 9.56, 5.89], [13.34, 6.03, 12.55], [3.57, 7.32, 0.96], [8.42, 14.02, 8.6], [1.47, 0.57, 5.38], [4.88, 3.94, 1.42], [3.38, 5.12, 14.45], [0.28, 2.47, 6.44], [2.79, 4.27, 5.0], [4.89, 8.22, 13.63], [7.65, 1.38, 2.9], [6.07, 6.14, 13.12], [2.28, 4.72, 11.4], [5.8, 7.09, 2.17], [13.21, 12.0, 8.11], [10.37, 6.36, 0.32], [10.68, 8.81, 6.55], [0.94, 12.12, 12.3], [6.84, 5.35, 0.77], [12.07, 3.39, 0.1], [1.31, 5.04, 9.17], [0.68, 13.36, 7.77], [14.1, 6.51, 0.29], [6.54, 8.97, 0.73]], "Sb": [[9.72, 11.22, 11.57], [9.72, 10.12, 1.48], [10.57, 2.06, 5.23], [6.23, 6.98, 9.83], [10.95, 0.25, 1.83], [13.85, 10.19, 11.58], [2.64, 13.36, 9.63], [3.15, 8.68, 10.18], [5.35, 2.75, 11.98], [12.73, 8.64, 3.41], [14.53, 7.6, 6.79], [12.69, 6.45, 8.75], [13.86, 13.66, 13.76], [6.43, 9.49, 6.15], [9.12, 4.48, 10.6], [4.47, 12.27, 14.48], [13.96, 0.99, 8.47], [2.52, 2.94, 7.89], [0.06, 12.37, 2.22], [0.04, 3.66, 12.48], [2.49, 10.2, 5.88], [5.99, 1.8, 5.08], [10.97, 0.96, 11.88]], "Te": [[0.97, 4.26, 0.64], [4.57, 10.48, 8.04], [6.97, 13.86, 1.48], [1.81, 7.15, 12.27], [4.22, 8.31, 4.74], [0.7, 9.77, 9.16], [1.05, 9.91, 3.11], [9.77, 7.98, 3.39], [4.4, 14.46, 7.58], [5.41, 4.59, 4.99], [3.25, 6.57, 8.28], [5.1, 1.73, 0.09], [11.21, 5.43, 6.6], [1.65, 0.72, 13.86], [10.78, 12.39, 13.85], [9.82, 11.31, 6.17], [6.79, 11.41, 12.35], [8.11, 11.43, 8.45], [8.22, 2.51, 6.72], [2.12, 1.46, 10.38], [11.37, 8.68, 14.21], [2.59, 13.88, 1.54], [1.71, 6.09, 3.39], [9.69, 3.98, 3.31], [8.07, 2.96, 12.75], [6.45, 4.19, 9.34], [6.11, 12.69, 5.15], [13.29, 1.44, 2.95], [3.44, 12.52, 4.44], [10.81, 2.42, 9.48], [13.54, 5.78, 4.79], [8.14, 7.36, 12.04], [11.19, 8.8, 9.19], [11.82, 14.09, 7.28], [11.68, 11.44, 3.16], [2.74, 2.08, 3.52], [2.31, 10.49, 13.8], [7.66, 7.26, 7.46]]}}, "density": {"method": "The volume that VASP's r²SCAN+rVV10 gave after the learned potential's quench.", "known_error": "It was about 4% under the measured density in 32 chalcogenide glasses and films.", "g_per_cm3": 5.56}, "thermal_conductivity": {"method": "Calculated by the harmonic theory of Allen and Feldman, in r²SCAN+rVV10 without spin, by our plane-wave PAW DFT code. That relaxed the cell's atoms again at its volume, to 0.003 eV/Å, and found its force constants by perturbation theory, at 300 eV and Γ. They were interpolated to 4×4×4 wavevectors, with the long-ranged forces of the Born charges. A mode's diffusivity sums its couplings to the others by the heat flux, and we gave that sum's delta function a Gaussian's standard deviation of 0.33 meV, which is four spacings of the lower half of the modes. The modes have Bose–Einstein statistics, and the structure is frozen at every temperature. Anharmonicity, the long free paths of sound waves, any electrons' heat and a film's interfaces are left out.", "known_error": "It usually reads low, and it failed its check on changes. For about 35 chalcogenide glasses and films at room temperature, it gave a median of about 0.75 of the measured value, and 0.6 to 1.15 for eight in ten. Most bulk selenides read about 0.7, as did Ge₂Sb₂Te₅, the best-measured film, while one laboratory's films and two Te-rich glasses mostly read high. It followed the changes among bulk Ge–Ga–Se glasses, but among like tellurides it did worse than assuming none. Other temperatures are unchecked, and many such glasses soften or crystallise below 600 K.", "at_300_k_w_per_m_k": 0.133, "along_x_y_and_z_at_300_k_w_per_m_k": [0.136, 0.13, 0.135], "by_temperature_w_per_m_k": {"100 K": 0.125, "150 K": 0.13, "200 K": 0.132, "250 K": 0.133, "300 K": 0.133, "400 K": 0.134, "500 K": 0.134, "600 K": 0.134}}, "dielectric_response": {"method": "Perturbation theory in r²SCAN+rVV10 by our DFT code, on one shifted k-point, with the ions' part from the harmonic modes at Γ. One soft mode can dominate that part in a cell.", "known_error": "These weren't checked against measurements, and defect levels in a quenched cell's gap can inflate them. In 99 chalcogenide cells the electronic constant was a median 6% above that of a method in VASP, and the static one 9%. In this cell, the program warned that the k-points may be too few for this response.", "electronic_dielectric_constant": 19.6, "static_dielectric_constant": 34.4, "mean_born_charges_e": {"As": 0.15, "Sb": 2.56, "Te": -1.69}}, "run_times": ["r²SCAN+rVV10 relaxation, perturbation theory with a field and Allen–Feldman sums in our DFT code (98 atoms): 1,084 s on 16 vCPUs (AMD EPYC)."]}